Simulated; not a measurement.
{"formula": "Ag2SO4", "space_group": "Fddd", "property": "point defect", "of": {"defect": "C on O's site"}, "method": {"name": "r²SCAN supercell at one k-point, searched from several starting structures in PBEsol, corrected for its size, and set against HSE06's band edges", "program": "VASP 6.6.1, with our DFT code for the band edges and the permittivity, and pydefect 0.10.1 for the correction", "known_error": "Twenty-four acceptors' levels were 0.26 eV from measured ones on average, and mostly too deep; formation energies were 0.5 eV off for Schottky and Frenkel pairs, nearly all in halides, and a like calculation of neutral oxygen vacancies was 0.8 eV off."}, "notes": ["Charges from +2 to −2 were calculated, in a supercell of 56 atoms whose images lie 10.0 Å apart. There, at one mean-value k-point, away from Γ, VASP relaxed 16 defect structures with PBEsol, and then, with r²SCAN, the best at each charge that the defect held. A relaxation stops, often at its first step in the second functional, once it is predicted to gain under 4 meV more in the first or 8 meV in the second, and that gain is counted. One that runs out of steps may have up to 50 meV left. The size correction (after Kumagai and Oba) uses a static permittivity of 6.1 to 15.6 by axis.", "Each charge's spin was chosen at a k-point that splits degenerate levels, and in PBEsol unless another came close there, so a higher one may be the true one. Only the nearest neighbours are listed, so longer bonds may be left out.", "The remaining notes are on the crystal's structure and ground state.", "r²SCAN puts Cu's and Ag's filled d levels too high, so such a compound's gap is typically 0.8 to 1.5 eV too narrow, and can close."], "caution": "Some of these results are doubtful; see the notes after them.", "values": {"stable_charges": null, "transition_levels": null, "formation_energy_with_fermi_level_at_valence_band_top_eV": null, "formation_energy_with_fermi_level_in_mid_gap_eV": null}, "structure": {"origin_choice": 2, "cell": {"a": 5.573, "b": 10.963, "c": 12.541}, "sites": [["Ag", "16f", 0.125, 0.4263, 0.125], ["S", "8a", 0.125, 0.125, 0.125], ["O", "32h", 0.0267, 0.2955, 0.4436]], "relaxed_in": "r²SCAN", "starting_structure": "a measured one from the Crystallography Open Database"}, "ground_state": {"method": "r²SCAN", "program": "our DFT code", "energy_above_hull_meV_per_atom": 0, "magnetic_order": "none"}, "notes_on_the_results": {"notes": ["The band edges are HSE06's, by our DFT code, 3.0 eV apart. Aligned by the mean electrostatic potential, HSE06's valence-band top lies 0.88 eV below r²SCAN's, and its conduction-band bottom 0.49 eV above r²SCAN's, whose gap is 1.64 eV with the supercell's settings. Unless it is said below, a deep level stays put while those edges move, so its depth changes by that edge's shift.", "The defect's levels aren't settled, since at a charge of −2 the whole cell rearranged. Started from the same rearrangement, the perfect supercell gains nothing that matters in PBEsol, so the rearrangement is the defect's own, and reaches too far for this cell.", "The study goes on without counting those runs of the defect, so none of the numbers below is settled. That leaves no calculated state at a charge of −2, though one there may be stable. It may lie far lower, so any formation energy below may be far too high, and any charge beyond those that were calculated is a guess. As the Fermi level rises through the gap, the defect's charge goes from +2 to +1, then 0, then −1. (+2/+1) lies 0.53 eV above the valence-band top and 2.47 eV below the conduction-band bottom. (+1/0) lies 0.85 eV above the valence-band top and 2.16 eV below the conduction-band bottom. (0/−1) lies 1.93 eV above the valence-band top and 1.08 eV below the conduction-band bottom.", "At a charge of −1, with one unpaired electron and 40% of the atoms' spin on one C, it has 1 S at 1.67 Å and 3 Ag at 2.07 to 2.15 Å, where O had 1 S at 1.49 Å, and 2 Ag atoms have moved 1.1 to 1.2 Å off their sites. At a charge of 0, with two unpaired electrons and 34% of the atoms' spin on one C, it has 1 S at 1.70 Å and 3 Ag at 2.11 Å, where O had 1 S at 1.49 Å, and 2 Ag atoms have moved 1.0 to 1.1 Å off their sites. At a charge of +1, with one unpaired electron and 66% of the atoms' spin on one C and two Ag, it has 1 S at 1.73 Å and 3 Ag at 2.05 to 2.09 Å, where O had 1 S at 1.49 Å, and 2 Ag atoms have moved 1.1 to 1.2 Å off their sites. At a charge of +2, it has 1 S at 1.78 Å and 3 Ag at 2.07 to 2.13 Å, where O had 1 S at 1.49 Å, and lies 0.5 Å off the site.", "Formation energy, not settled: 5.84 eV with the Fermi level in mid-gap (4.46 eV at the valence-band top and 4.76 eV at the conduction-band bottom), under the conditions of growth that favour the defect most, with chemical potentials, counted from the elements at 0 K, of −1.48 eV for C and −1.31 eV for O, in equilibrium with solid Ag₃SO₄ from our own calculations, solid CO₂ from the Materials Project and solid Ag₂S₂O₇ from the Materials Project.", "At a charge of −1 the defect can capture a hole from the valence-band top, which frees 1.93 eV. Its luminescence isn't settled, since its levels aren't, so these numbers are only for information. The atoms then move, by 4.9 amu^½ Å in mass-weighted distance, and give 0.66 eV to phonons, so the emission peaks at 1.27 eV. Of that relaxation, 0.39 eV is the correction for the cell's size, mostly for the ions' polarisation beyond it. The motion and its forces are only those within the cell. By the forces that set off that motion, the phonons' mean energy is 52 meV, and so the Huang–Rhys factor is 13. That makes the band 0.44 eV wide at half its height in the cold, and 0.50 eV at 300 K. The two states' parabolas cross 0.61 eV up, which is the classical barrier to capture without light. Any error in HSE06's gap passes into these energies.", "At a charge of +2 and −2 at least one starting structure didn't settle, or rearranged the whole cell, and is left out.", "These further numbers aren't settled. A state at a charge of −2 isn't counted, since the whole cell rearranged. If it is counted, then by r²SCAN's own states, at +2, +1, 0, −1 and −2, (−1/−2) lies 0.21 eV below the conduction-band bottom.", "The remaining notes are on the crystal's structure and ground state.", "Its cell's b ends 7% longer than in the measured structure from which it began, which is beyond the usual error."]}, "run_times": {"this_property": ["Our DFT code, r²SCAN single point (14 atoms, 4×4×4 k-mesh): 10 s on 4 vCPUs (AMD EPYC).", "Our DFT code, HSE06 single point with band energies (14 atoms, 4×4×4 k-mesh, bands at 1 k-point): 40 s on 16 vCPUs (AMD EPYC).", "Our DFT code, r²SCAN single point with band energies (14 atoms, 162 k-points, bands at 4 k-points): 15 s on 4 vCPUs (AMD EPYC).", "Our DFT code, r²SCAN DFPT Γ-point phonons, permittivity and Born charges with their ground state (14 atoms, 96 k-points, further k-points of its own for the field's response): 38 s on 16 vCPUs (AMD EPYC).", "pydefect, finite-size charge corrections, 16 runs: 2 to 3 s each on 4 vCPUs, summing to 40 s.", "Its runs, timed or not, include those on the perfect crystal, and any on an element, but not those behind its hull of competing phases."]}}